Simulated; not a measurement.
{"formula": "TaRu2Pt", "space_group": "P4/mmm", "property": "orbital make-up of the electronic states", "method": {"name": "r²SCAN, with Löwdin's projections of the states", "program": "our DFT code", "known_error": "In our tests on 61 crystals, our DFT code and VASP agreed within 0.05 eV on a centre and 1 point on a share nine times in ten, but another choice of orbitals often changes a share by 10 to 60% of itself, and typically moves a centre by 0.1 eV, or by 0.3 for an early metal's d and 0.7 for a metal's p."}, "notes": ["Our DFT code projects the states on free atoms' orbitals, made orthogonal by Löwdin's method, and our own script averages over energy, so counts and shares are approximate.", "A shell's centre is the mean energy of the middle 80% of its filled states, over all its element's atoms, and its marks are the means around their 10% and 90% points. Its count includes its share of the bonds, so a formally empty shell has one too.", "Energies are from the Fermi level, and states are counted down to −12 eV, or −17 for Ta 5d. A shell may have gaps between its marks, so its centre is a mean and needn't be a level. Weight in a distant band can pull a mark far out, and the centre too.", "Densities of states are of both spins, and are converged to about 5%, except beside narrow peaks and in dips. Those at the Fermi level are averaged over about 0.1 eV, so beside a steep edge they take in its tail.", "The rest of the states lies in shells that aren't named, such as most elements' outer s, or in no orbital, as between the atoms. Most metals' empty p shells aren't projected on, so their neighbours' counts and shares take in part of that weight.", "These states are calculated without spin–orbit coupling, which would split Pt 5d and Ta 5d."], "structure": {"cell": {"a": 3.914, "c": 3.852}, "sites": [["Ta", "1a", 0, 0, 0], ["Ru", "2e", 0, 0.5, 0.5], ["Pt", "1c", 0.5, 0.5, 0]], "relaxed_in": "r²SCAN", "starting_structure": "a calculated one from the Alexandria database"}, "values": {"filled_shells": {"Ta 5d": {"electrons_per_atom": 3.8, "centre_eV": -3.13, "lower_mark_eV": -5.8, "upper_mark_eV": -0.8}, "Ru 4d": {"electrons_per_atom": 7.3, "centre_eV": -2.58, "lower_mark_eV": -5.4, "upper_mark_eV": -0.6}, "Pt 5d": {"electrons_per_atom": 8.7, "centre_eV": -4.25, "lower_mark_eV": -5.8, "upper_mark_eV": -1.6}}, "states_at_the_fermi_level_per_eV_per_atom": 0.7, "mean_states_per_eV_per_atom_in_ranges_from_the_fermi_level": {"−1.5 to 0 eV": 1.1, "−0.3 to 0 eV": 0.95, "0 to 0.3 eV": 0.52, "0 to 1.5 eV": 0.48}, "shares_at_the_fermi_level_percent": {"Ru 4d": 68, "Ta 5d": 10, "Pt 5d": 9, "the rest": 13}, "states_at_the_fermi_level_per_eV_per_atom_of_its_element": {"Ta 5d": 0.28, "Ru 4d": 0.95, "Pt 5d": 0.26}}, "ground_state": {"method": "r²SCAN", "program": "our DFT code", "energy_above_hull_meV_per_atom": 0, "magnetic_order": "none"}, "notes_on_the_results": {"notes": ["Within 1.5 eV of the Fermi level the density of states, per eV and atom and averaged over about 0.1 eV, is highest (1.31) at −1.25 eV. Within 1.5 eV of the Fermi level it is lowest (0.29) at the upper end of that range."]}, "run_times": {"this_property": ["Our DFT code, r²SCAN single point with density of states (4 atoms, 9×9×9 k-mesh, 17×17×17 k-mesh for the density of states): 26 s on 4 vCPUs (AMD EPYC)."]}}